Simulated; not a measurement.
{"step": "HI* + O* → OH* + I*", "face": "Cu(111)", "about": "Part of a network of reactions for the thermal atomic layer deposition of Cu on itself. The slab was cut from the crystal at rev-vdW-DF2's lattice (a = 3.608 Å), and is 6.2 Å thick, with its lowest 50% of atoms held. In rev-vdW-DF2's tests of this slab with Cl, CO and an adatom, a finer k-mesh than the energies' moved an energy of adsorption by up to 0.02 eV (1.4%), a wider cell (where the site was the same) by 0.03 eV (2.2%), and more held layers by 0.04 eV (3.0%), where the percentages are of those energies' mean size.", "method": "Plane-wave PAW DFT in our DFT code. rev-vdW-DF2 made the structures and vibrations, from starts that learned potentials proposed, and r²SCAN+rVV10, optB88-vdW and RPBE are single points on those structures. optB88-vdW is close kin to rev-vdW-DF2, so their agreement shows little, and RPBE has no dispersion, so it binds large fragments too weakly. A star marks what is adsorbed. Each fragment is alone in its cell on a clean face, where a film that grows is crowded and rough. Energies are electronic, with no zero-point energy unless they say so. The slab is Cu64, with its lowest 32 atoms held, in a cell of 0.90 nm² by 22.5 Å, with a dipole correction. Its k-mesh is 2×2 shifted for structures and 4×4 shifted for energies, which are extrapolated from a Gaussian smearing of 0.2 eV. Each energy had a search for lower electronic states. rev-vdW-DF2's also tested for a magnet, and the other methods have spin only where it found one. Wavenumbers are with the slab held still, so by the reduced mass the stretch of a bond to one of its atoms is too low, by up to about half where that atom is much the lighter. Reactants and products are each at their lowest found, and apart, from runs that aren't among those timed here. Atoms count as bonded within 1.22 times the sum of their covalent radii plus 0.1 Å, and hollows of different stacking aren't told apart.", "search": "The learned potential PET-MAD began 36 scans and 80 guesses with the bonds half made, and refined the lowest. DFT tried 1 of the lowest paths, and a lower one may exist. Moves between sites and conformers are taken to be faster than the step. One calculator jumped between all these structures, which is the likely cause of any warning on its trajectory's energy.", "known_errors": ["Against 15 barriers of small molecules on Ru, Rh, Ir and NiAl, derived from measurements (three are those of functionals that match molecular beams, one of them RPBE), the mean absolute error was 0.41 eV (46% of the mean size) in rev-vdW-DF2, 0.50 (55%) in r²SCAN+rVV10, 0.35 (39%) in optB88-vdW and 0.16 (18%) in RPBE. On average rev-vdW-DF2 put the 7 from the gas 0.56 eV (77%) too low, the 5 splittings on the surface 0.29 eV (31%) too low and the 3 recombinations 0.28 eV (22%) too high. In rev-vdW-DF2, 29 differences between them of over 0.2 eV (0.87 on average) were 58% off, and 86% had the right sign. So rev-vdW-DF2 missed our pass mark (0.2 eV and 25%, with differences under 50% off and 85% right in sign). RPBE met it. Trends between faces are barely tested. No measured case had a halogen, a precursor or a large ligand, or was on Mo or a silicide.", "A random 162 steps were searched again on PET-MAD alone, about three times as hard and from another seed. In rev-vdW-DF2 its top was over 0.1 eV lower (about 14% of a typical barrier) in 24, and that much higher in 11. Only 10 of the lower ones were converged saddles that lead to the products, and those were at most 0.5 eV lower.", "As a test of the program alone, VASP made r²SCAN+rVV10 single points on the same structures for 1099 steps of smaller fragments without spin. Its barriers differed from our DFT code's by a mean 0.004 eV (0.6% of their mean size), and by at most 0.03."], "outcome": "On the lowest proposed path DFT found no saddle, and its start relaxed straight to the products. The top is no stationary point: DFT relaxed it with its reacting coordinates held where PET-MAD's path was highest, and with springs on any other bond within the adsorbate that was about to part. Its distances from the slab were held too, as a first relaxation slid away from that point or was otherwise unsound.", "reaction_energy_eV": {"rev-vdW-DF2": -2.16, "r²SCAN+rVV10": -2.44, "optB88-vdW": -2.12, "RPBE": -2.01, "range": "0.43 eV, 20% of their mean size (0.32 eV without RPBE)", "signs": "agree"}, "in_rev-vdW-DF2": {"apart": {"HI*": "I to 1 Cu", "O*": "O to 3 Cu", "I*": "I to 3 Cu", "OH*": "O to 3 Cu"}, "along_the_path": {"top": {"eV_against_the_top_on_the_structures_mesh": 0.0, "parting_I1–H2_Å": 1.62, "forming_H2–O3_Å": 2.56, "bonded": "I to 2 Cu; O to 3 Cu"}, "after": {"eV_against_the_top_on_the_structures_mesh": -2.1, "parting_I1–H2_Å": 3.82, "forming_H2–O3_Å": 0.97, "bonded": "I to 3 Cu; O to 3 Cu"}}, "at_the_top": {"bonds_to_the_slab_Å": {"I1–Cu(s)": [2.88, 2.91], "O3–Cu(s)": [1.89, 1.89, 1.91]}, "own_bonds_Å": {"I1–H2": 1.62}, "bader_charge_e": -0.84, "bader_charges_e": {"I1": 0.16, "H2": -0.01, "O3": -0.98}, "work_function_eV": {"clean": 5.02, "with_it": 4.52}, "d_band_centre_of_the_bonded_atoms_when_clean_eV": -2.44, "largest_move_of_a_slab_atom_Å": 0.13, "wavenumbers_cm-1": "325i 190i 20 41 54 359 381 436 2221", "structure_Å": "I1 0.00 0.00 2.62; H2 -1.12 1.10 3.00; O3 -2.07 2.62 1.16; Cu(s) -0.80 -1.08 0.03; Cu(s) 0.53 1.13 0.01; Cu(s) -2.12 1.09 0.03; Cu(s) -3.42 3.40 0.10; Cu(s) -0.73 3.40 0.09"}}, "notes": ["In rev-vdW-DF2, r²SCAN+rVV10, optB88-vdW the top lies below the reactants or the products, so the barrier is only the rise to the higher of those."], "run_times": ["a search for a fragment's poses with the learned potential PET-MAD (66 atoms): 184 s on 16 vCPUs (AMD EPYC).", "a search for a step's saddles with the learned potential PET-MAD (67 atoms): 624 s on 16 vCPUs (Intel Xeon).", "rev-vdW-DF2 search for a saddle and its ends in our DFT code, with the learned potential PET-MAD choosing the steps (67 atoms): 506 s on 16 vCPUs (Intel Xeon).", "rev-vdW-DF2 relaxation of a slab in our DFT code (64 atoms): 33 s on 16 vCPUs (AMD EPYC).", "rev-vdW-DF2 single point on a slab in our DFT code, with a search for lower electronic states, 3 runs (64 to 67 atoms): 61 to 386 s each on 16 vCPUs (AMD EPYC, Intel Xeon).", "r²SCAN+rVV10 single point on a slab in our DFT code, with a search for lower electronic states, 2 runs (64 to 67 atoms): 156 to 215 s each on 16 vCPUs (AMD EPYC).", "optB88-vdW single point on a slab in our DFT code, with a search for lower electronic states, 2 runs (64 to 67 atoms): 51 to 156 s each on 16 vCPUs (AMD EPYC, Intel Xeon).", "RPBE single point on a slab in our DFT code, with a search for lower electronic states, 2 runs (64 to 67 atoms): 38 to 42 s each on 16 vCPUs (AMD EPYC).", "rev-vdW-DF2 relaxation of a held top in our DFT code, with the learned potential PET-MAD choosing the steps (67 atoms): 34 s on 16 vCPUs (AMD EPYC).", "rev-vdW-DF2 force constants of an adsorbate by finite differences in our DFT code (67 atoms): 157 s on 16 vCPUs (AMD EPYC)."]}